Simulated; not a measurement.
{"film": "amorphous Ga₂O₃", "defect": "an oxygen vacancy", "series": "Oxygen vacancies in amorphous Ga₂O₃, from site to site", "method": "Plane-wave PAW DFT in our DFT code, at the one k-point (¼, ¼, ¼) and at the film's own fixed lattice. r²SCAN found the structures, with the middle of a smooth cutoff at 330 eV in the searches and then at 540 eV. HSE06, DD-PBE0 and HISS are single points at those structures, at 510 eV. DD-PBE0 has 1/ε∞ = 0.307 of exact exchange, by the film's calculated ε∞, and HISS is a double range-separated hybrid. An even number of electrons was relaxed without spin, and then tested for a lower magnetic state in r²SCAN, but in the hybrids only at saddles with a narrow gap. \"HSE06, relaxed\" is no single point, but has each structure converged again in HSE06. At each charge DFT relaxed starting structures about the site, and for a full shell that stayed there a learned potential proposed more. The lowest form at the site was taken, which needn't be the lowest in the cell. Where hops were searched, it then settled, step by step, into any lower minimum that it reaches with its electrons kept, either over less than 0.2 eV or, if that minimum is no hop away, by a way no higher than its lowest hop. Values are for the settled form unless they say otherwise. A vacancy lies at that O site of the perfect film which is left over when all O are matched to those by the least movement, so it can move while trapped electrons stay on some of the same metals. An ionised one often settles at another site, and its main level then includes that move. Annealing, which wasn't done, would let an ionised one find lower sites and the glass close up further about it, and so raise its levels. A formation energy has the Fermi level at the conduction edge, counts O from ½O₂ and H from ½H₂ at rest, and has Kumagai and Oba's correction for a charge's images. A level (q/q′) is the Fermi level at which those charges tie. Levels are counted from the same method's conduction edge in the perfect cell, with its atoms at rest, so a negative one is in the gap and a positive one in the band. That edge is at Γ, from a 2×2×2 mesh. Electrons that spread over more than a quarter of the atoms are the band's, and give no value. Atoms' shares and charges, lengths and harmonic wavenumbers are r²SCAN's. A free energy adds the ideal gas and three modes for each atom that comes or goes, and no other change in the film's vibrations or edges. To see whether the glass itself had relaxed, each full shell's form was undone, with any missing O put back in the best of up to 25 holes. A form one hop away wasn't, and may include such a gain. It's the end of one of the lowest few hops, and others may end lower. In, Ga and Zn count as bonded to O within 2.65, 2.35 and 2.5 Å, and to H within 2.45, 2.2 and 2.25. A bond to O is broken or made if it passes that by 0.15 Å on both sides. Coordinates are in Å from the O, the vacant site, the H or the middle of two H.", "film's_making": "The film is modelled by 8 cubic, periodic and stoichiometric cells of 180 atoms, with no surface and no hydrogen of their own. A learned potential cooled each from a melt, at 10 K/ps from 1,900 to 700 K, at no pressure. r²SCAN relaxed the cells to zero pressure, though a cube keeps a shear stress of about 1 GPa, and aged them: it put a vacancy (neutral, and +2) or a proton at each O, or a hydride beside each metal atom, relaxed, undid that and relaxed again, and kept any form that was over 0.04 eV lower with no O–O or metal–metal bond. A wider search can still find lower ones. A sputtered or ALD film isn't made so, and its structure may differ.", "known_errors": "At 34 sites r²SCAN's search was repeated with twice the effort and another seed. Of their 60 forms, 49 kept their energy within 0.05 eV. Seven came out lower, by up to 0.4 eV (about 30% of r²SCAN's gap), and four higher, by up to 0.75. Forms in five compositions were relaxed again in cells eight times as large, in r²SCAN at the lower cutoff and with no new search. Some bare vacancies then gave their electrons to the band, and fell by 0.4 to 1.5 eV (30% of r²SCAN's gap or more), so the small cell can hold forms that a film wouldn't. They were all three neutral ones whose filled level lay within 0.3 eV of the conduction edge, three of 13 from there to 0.7, and seven of nine at +1 within 0.6, but none of 13 deeper forms. With electrons kept at the defect, 39 levels moved by 0.05 eV (root mean square; 4% of that gap), and 81 formation energies by 0.06, but 20 others, in which more than five atoms move over 0.5 Å, by 0.18 (15%). At the same structures, 16 r²SCAN levels differed in VASP by 0.04 eV, and 40 formation energies by 0.07 (root mean squares; 3 and 5% of the gap). From each method's conduction edge, 29 levels lay on average 0.57 eV higher in r²SCAN than in the RPA with G₀W₀'s edge, and 0.40 higher in HSE06 (19 and 14% of G₀W₀'s gap). DD-PBE0's and HISS's differed from the RPA's by 2 and 5% of it (root mean squares), though their gaps are 17% wider. Where the ionised vacancy barely stays at its site, how far it settles depends on the search. ", "lab_check": "We found no measured thermodynamic level or formation energy of this defect in an amorphous film, so those and their trends with composition are unchecked. In crystalline ZnO, each method makes the vacancy deep, with no stable +1 charge, as is observed. Its filled level's depth there was 32% (1.0 eV) less than its absorption peak's energy in HSE06, which misses our bar of 0.8 eV, and 9 to 11% less in DD-PBE0 and HISS. With no bar set, 53 neutral vacancies' filled levels in amorphous InGaZnO₄ were compared with the mean optical depths of states in two sorts of transistor, which were put down to vacancies only by comparison with DFT. On average HSE06's were 17 and 31% too shallow, DD-PBE0's 36 and 13% too deep, and HISS's within 15%. HSE06's gap of amorphous InGaZnO₄ is 21% under measured ones, and DD-PBE0's and HISS's are 8 to 9% over.", "cell": {"atoms": "Ga72 O108", "side_Å": 12.95, "film's_density_g/cm³": 5.26}, "site": "cell 1, site 178 (Ga3), an O that was chosen at random, apart from its cell's others", "that_O_in_the_perfect_film": {"its_metals_(and_how_many_O_each_has)": "Ga at 1.85 Å (5 O), Ga at 1.85 Å (4 O), Ga at 1.92 Å (5 O)", "Bader_charge_e": -1.32, "electron's_potential_energy_over_the_mean_at_O_eV": 0.07, "atoms_within_3.5_Å_xyz": "O 0.00 0.00 0.00; Ga 0.97 -1.44 -0.62; Ga -1.40 0.92 -0.80; Ga 0.96 0.37 1.63; O 2.08 -1.08 1.01; O 0.52 -0.89 -2.50; O -0.57 2.54 -0.91; O 1.33 2.15 1.13; O -0.73 0.93 2.58; O -0.12 -2.88 -0.10; O -2.74 1.05 0.46; Ga 1.32 2.57 -0.78; O -2.34 -0.07 -2.07; O 2.50 1.26 -1.70"}, "cell's_gap_eV": {"r²SCAN": 2.5, "HSE06": 3.66, "DD-PBE0": 4.97, "HISS": 4.72, "HSE06, relaxed": 3.69}, "calculated_static_permittivity_in_the_correction": 11.1, "charges": [{"charge": "+2", "starting_structures": "23, of which 11 went to another place or bonding", "has_settled_at_another_O_site": {"its_metals_(and_how_many_O_each_has)": "Ga at 1.90 Å (5 O), Ga at 1.93 Å (5 O), Ga at 2.00 Å (5 O)", "Bader_charge_e": -1.31, "electron's_potential_energy_over_the_mean_at_O_eV": 0.34}, "from_the_chosen_site_Å": 2.55, "film's_change": {"furthest_move": "O by 1.96 Å", "move_over_0.5_Å": "2 O and 3 Ga", "bonds_broken": "5 Ga–O", "bonds_made": "4 Ga–O"}, "atoms_within_3.5_Å_xyz": "O -1.25 1.16 -0.95; Ga -1.34 1.63 0.77; Ga -1.35 -0.36 -1.89; O 0.06 -1.55 -1.98; Ga 2.22 -1.09 1.03; O -0.56 1.21 2.41; O 2.97 0.47 0.14; O -2.26 -1.76 -1.11; O 2.09 0.12 2.50; O 2.38 -2.26 -0.49; Ga -0.89 -3.05 -1.30; O 1.30 -2.48 2.04; Ga 1.87 -1.88 -2.25; O -0.90 3.36 0.30", "formation_energy_eV": {"r²SCAN": 4.34, "HSE06": 4.59, "DD-PBE0": 5.66, "HISS": 5.5, "HSE06, relaxed": 4.64}, "of_which_the_images'_correction_in_r²SCAN_eV": 0.38, "formation_energy_at_the_chosen_site,_before_it_settles_eV": {"r²SCAN": 5.15, "HSE06": 5.39, "DD-PBE0": 6.48, "HISS": 6.35, "HSE06, relaxed": 5.43}}, {"charge": "+1", "starting_structures": "5, of which 1 gave electrons to the conduction band", "trapped_electrons": {"of_the_highest_filled_level": "Ga with 5 O has 21% (and gains 0.31 e), Ga with 4 O has 18% (and gains 0.27 e)", "closest_of_those_metals": "Ga–Ga at 2.81 Å, against 2.89 in the perfect film"}, "film's_change": {"furthest_move": "Ga by 1.32 Å", "move_over_0.5_Å": "3 Ga and 3 O", "bonds_broken": "4 Ga–O", "bonds_made": "5 Ga–O"}, "trapped_electrons'_Kohn–Sham_level_eV": {"r²SCAN": -0.55, "HSE06": -1.0, "DD-PBE0": -2.05, "HISS": -1.46, "HSE06, relaxed": -1.15}, "formation_energy_eV": {"r²SCAN": 5.64, "HSE06": 5.81, "DD-PBE0": 6.52, "HISS": 6.78, "HSE06, relaxed": 5.84}, "of_which_the_images'_correction_in_r²SCAN_eV": 0.06}, {"charge": "0", "starting_structures": "32", "trapped_electrons": {"of_the_highest_filled_level": "Ga with 3 O has 19% (and gains 0.69 e), Ga with 4 O has 14% (and gains 0.51 e)", "closest_of_those_metals": "Ga–Ga at 2.60 Å, against 3.35 in the perfect film"}, "film's_change": {"furthest_move": "O by 0.87 Å", "move_over_0.5_Å": "2 O and 1 Ga", "bonds_broken": "1 Ga–O"}, "atoms_within_3.5_Å_xyz": "Ga -1.12 0.46 -0.61; Ga 0.77 -1.33 -0.54; Ga 1.05 0.37 1.81; O -0.45 2.22 -0.85; O 1.98 -1.04 1.07; O 0.51 -0.81 -2.53; O 1.37 2.09 1.18; O -0.67 0.90 2.59; O -2.63 0.90 0.45; O -0.19 -2.88 -0.06; Ga 1.43 2.50 -0.74; O -2.29 -0.13 -2.03; O 2.58 1.23 -1.67; Ga -2.12 1.82 1.98", "trapped_electrons'_Kohn–Sham_level_eV": {"r²SCAN": -1.98, "HSE06": -2.72, "DD-PBE0": -3.86, "HISS": -3.36, "HSE06, relaxed": -2.73}, "formation_energy_eV": {"r²SCAN": 4.44, "HSE06": 4.21, "DD-PBE0": 4.32, "HISS": 4.57, "HSE06, relaxed": 4.21}}], "level_(+2/0)_from_the_conduction_edge_eV": {"r²SCAN": 0.05, "HSE06": -0.19, "DD-PBE0": -0.67, "HISS": -0.47, "HSE06, relaxed": -0.21}, "stable_charge_at_the_conduction_edge,_before_any_hop": {"r²SCAN": "+2", "HSE06": "0", "DD-PBE0": "0", "HISS": "0", "HSE06, relaxed": "0"}, "those_methods_agree_on_it": false, "levels_with_every_charge_at_the_chosen_site_eV": {"(+2/0)": {"r²SCAN": -0.35, "HSE06": -0.59, "DD-PBE0": -1.08, "HISS": -0.89, "HSE06, relaxed": -0.61}, "(+2/+1)": {"r²SCAN": 0.49, "HSE06": 0.42, "DD-PBE0": 0.03, "HISS": 0.43, "HSE06, relaxed": 0.41}, "(+1/0)": {"r²SCAN": -1.2, "HSE06": -1.6, "DD-PBE0": -2.2, "HISS": -2.21, "HSE06, relaxed": -1.63}}, "correlation_energy_U_there,_the_second_electron's_level_less_the_first's_eV": {"r²SCAN": -1.69, "HSE06": -2.02, "DD-PBE0": -2.23, "HISS": -2.64, "HSE06, relaxed": -2.03}, "repeats": [{"method": "r²SCAN in VASP 6.6.1, with its usual PAW potentials (In_d, Ga_d, Zn, O and H), at 600 eV and at the same k-point and structures. Where a filled level lies within 0.5 eV of the conduction edge, the lower of a singlet and a triplet is taken. A charged cell's PBEsol start warns of BRMIX, as it begins from neutral atoms. The gases, the alignment, the gap and the edge are VASP's own, the last two from a run at Γ alone.", "cell's_gap_eV": 2.47, "formation_energy_by_charge_eV": {"+2": 4.51, "0": 4.49}, "level_(+2/0)_from_the_conduction_edge_eV": -0.01}], "notes": ["At charge +1, in r²SCAN, the highest filled level lies over the conduction edge or within 0.6 eV of it, so in a larger cell the band may take its electrons."], "note_on_the_runs": "A run of rough relaxations has up to four, with the time of all and the steps of the longest.", "run_times": ["rough r²SCAN relaxations of a search, in our DFT code, 21 runs (179 to 180 atoms): 8 to 26 s each on one H200.", "relaxations with a learned potential, and not DFT, 2 runs (179 atoms): 6 to 8 s each on one shared H100.", "rough r²SCAN relaxations of a search, in our DFT code, 12 runs (180 atoms): 351 to 650 s each on 8 vCPUs (AMD EPYC).", "r²SCAN relaxation and single point, in our DFT code, 4 runs (179 to 180 atoms): 10 to 22 s each on one H200.", "single points in HSE06, DD-PBE0, HISS, with the search for lower states, in our DFT code, 4 runs (179 to 180 atoms): 41 to 42 s each on one H200.", "HSE06 relaxation and single point, in our DFT code, 4 runs (179 to 180 atoms): 20 to 22 s each on one H200.", "rough r²SCAN relaxations of a search, in our DFT code, 3 runs (179 atoms): 260 to 378 s each on 4 vCPUs (AMD EPYC).", "r²SCAN relaxation and single point, in our DFT code (179 atoms): 656 s on 8 vCPUs (Intel Xeon).", "single points in HSE06, DD-PBE0, HISS, with the search for lower states, in our DFT code (179 atoms): 137 s on one H100.", "HSE06 relaxation and single point, in our DFT code (179 atoms): 76 s on one H100.", "the molecule O₂ in each method, in our DFT code (2 atoms): 46 s on one H200.", "r²SCAN force constants by finite differences, in our DFT code (180 atoms): 12 s on one H200.", "single points in r²SCAN, HSE06, DD-PBE0, HISS, with the search for lower states, in our DFT code (180 atoms): 126 s on one H200.", "single points in HSE06, with the search for lower states, in our DFT code (180 atoms): 99 s on one H200."]}